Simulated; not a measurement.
{"formula": "GaVMoO6", "space_group": "P4_2nm", "property": "orbital make-up of the electronic states", "method": {"name": "r²SCAN+U (U = 1 eV on V and 2.7 eV on Mo), with Löwdin's projections of the states", "program": "our DFT code", "known_error": "In our tests on eleven compounds of Cr to Ni, VASP's U, which acts on other orbitals than our DFT code's, gave the d states 1 to 9 points more of the valence edge, in one made the lowest empty state another band's, and moved the d states' centre up by up to 0.4 eV and the anion's p down by up to 0.6 in the five where those were compared, while another choice of orbitals often changes a share by 10 to 60% of itself."}, "notes": ["Our DFT code projects the states on free atoms' orbitals, made orthogonal by Löwdin's method, and our own script averages over energy, so counts and shares are approximate.", "A shell's centre is the mean energy of the middle 80% of its filled states, over all its element's atoms, and its marks are the means around their 10% and 90% points. Its count includes its share of the bonds, so a formally empty shell has one too.", "What a shell has below the lowest energy that is counted, as in the 2s bands of N, O and F, is left out, so its count can be short.", "Energies are from the valence-band top, and states are counted down to −12 eV, or −17 for Ga 4s. A shell may have gaps between its marks, so its centre is a mean and needn't be a level. Weight in a distant band can pull a mark far out, and the centre too.", "The U lowers the filled states of the shell that it acts on and raises the empty ones, so these figures depend on its size.", "The shares of the highest filled and the lowest empty state are means over any states that are degenerate with them. Those within 0.3 eV can differ, since a flatter band nearby can outweigh that state.", "The rest of the states lies in shells that aren't named, such as most elements' outer s, or in no orbital, as between the atoms. Most metals' empty p shells aren't projected on, so their neighbours' counts and shares take in part of that weight.", "The remaining notes are on the crystal's structure and ground state.", "The gap in r²SCAN+U may be too narrow, but a U on Mo or W can also open a gap in a crystal that is really a metal.", "r²SCAN+U can choose the wrong magnetic order, or give one to a crystal that really has none.", "A U can give moments to a compound with one d electron that really has none, as it does the metal SrVO₃, and VO₂, whose ions really pair."], "caution": "The crystal's structure or ground state is in some doubt; see the notes after the results.", "structure": {"cell": {"a": 4.502, "c": 9.159}, "sites": [["Ga", "2a", 0, 0, 0], ["V", "2a", 0, 0, 0.3369], ["Mo", "2a", 0, 0, 0.665], ["O", "4c", 0.1957, 0.1957, 0.4982], ["O", "4c", 0.201, 0.201, 0.1691], ["O", "4c", 0.2054, 0.2054, 0.8336]], "relaxed_in": "r²SCAN+U (U = 1 eV on V and 2.7 eV on Mo)", "starting_structure": "a calculated one from the Alexandria database"}, "values": {"filled_shells": {"Ga 4s": {"electrons_per_atom": 0.5, "centre_eV": -6.62, "lower_mark_eV": -7.7, "upper_mark_eV": -2.5}, "Ga 4p": {"electrons_per_atom": 0.7, "centre_eV": -4.93, "lower_mark_eV": -6.5, "upper_mark_eV": -2.4}, "V 3d": {"electrons_per_atom": 2.9, "centre_eV": -3.07, "lower_mark_eV": -5.9, "upper_mark_eV": -0.1}, "Mo 4d": {"electrons_per_atom": 3.4, "centre_eV": -4.23, "lower_mark_eV": -6.7, "upper_mark_eV": -0.5}, "O 2p": {"electrons_per_atom": 4.9, "centre_eV": -3.42, "lower_mark_eV": -6.1, "upper_mark_eV": -1.4}}, "shares_within_0.3_eV_of_the_valence_band_top_percent": {"V 3d": 58, "O 2p": 25, "Mo 4d": 13, "Ga 4s": 1, "Ga 4p": 1, "the rest": 2}, "shares_within_0.3_eV_of_the_conduction_band_bottom_percent": {"V 3d": 55, "Mo 4d": 25, "O 2p": 17, "Ga 4p": 1, "Ga 4s": 1, "the rest": 1}, "shares_of_the_highest_filled_state_percent": {"V 3d": 58, "O 2p": 28, "Mo 4d": 10, "Ga 4p": 1, "the rest": 2}, "shares_of_the_lowest_empty_state_percent": {"V 3d": 49, "Mo 4d": 35, "O 2p": 13, "Ga 4p": 1, "the rest": 1}}, "ground_state": {"method": "r²SCAN+U", "program": "our DFT code", "energy_above_hull_meV_per_atom": 18, "magnetic_order": "antiferromagnetic"}, "notes_on_the_results": {"notes": ["The remaining notes are on the crystal's structure and ground state.", "The electrons with a U may settle in several states, and this is the lowest that a search found in this cell."]}, "run_times": {"this_property": ["Our DFT code, r²SCAN+U single point with density of states (36 atoms, 4×4×4 k-mesh, 9×9×9 k-mesh for the density of states, spin-polarised): 1.7 min on 16 vCPUs (AMD EPYC)."]}}